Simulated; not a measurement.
{"material": "amorphous SiO₂/largely crystalline HfO₂ with an oxide layer of 50% Al and 50% Y", "family": "dipole layers between amorphous silica and largely crystalline hafnia", "design": {"dopant": "Y", "codopant": "Al", "share": 50}, "added_cations_1e14_per_cm2": {"Al": 3.63, "Y": 3.63}, "method": "Learned potentials made this structure. NEP89 quenched the two films, and PET-MAD relaxed them, and then, with every mass set to 25 u, melted the middle of the stack at 5000 K, held it at 3200 K for 4.5 ps, cooled it to 1400 K in 9 ps and then to 100 K, and relaxed it. r²SCAN at 500 eV (PAW, Γ point, dipole correction) then relaxed it for up to 12 steps, towards 0.12 eV/Å. Atoms tagged 0 stayed where the potentials put them, and those tagged 2 moved as one body. The undoped stacks' and crystalline oxides' values were calculated beforehand in the DFT code, with the same PAW files. A threshold shift is the vacuum step of a blank, which is the same stack with a layer of HfO₂, less this stack's.", "check_against_measurements": "This method missed its check: for six elements, differences between mean shifts were 0.32 V off, where 0.25 was allowed and predicting no change gives 0.44. That supports a large change's direction, and not its size. The other quantities are unchecked. Measured with Al alone, in other stacks: +40 mV for each 10¹⁴/cm² (Suarez-Segovia et al., IEEE Electron Device Letters), and +0.12 V for 0.56 nm of its oxide (Zheng et al., IEEE Transactions on Electron Devices, 2022). Measured with Y alone, in other stacks: −0.14 V for 0.1 nm of its oxide, and −0.22 V for 0.7 nm (Zheng et al., IEEE Transactions on Electron Devices, 2022).", "limits": "There is no silicon channel, gate metal or fixed charge, and the layer was put at the interface by hand. The potentials have no explicit long-range electrostatics. PET-MAD's energies favour large dipoles more than r²SCAN's do, so it probably exaggerates differences between layers. The slab's free faces can set its gap. The melt's height is fixed by an assumed volume for each oxide, which the added thickness mostly repeats.", "note": "This is one small glass. Its step scatters from glass to glass by 0.6 to 1.2 V, depending on the layer, so only the mean of many is a prediction. A state's shares are as the DFT code divides it among the atoms, and another division would give other shares.", "zero_of_the_shifts": "The blank only adds HfO₂ to HfO₂, which should shift nothing, yet its vacuum step lies 0.26 ± 0.05 V from that of the stack with no layer, for an unknown cause. So the zero of these shifts is unsure by about that much, and those from the blank were mostly more negative than the measured ones. This layer's mean shift is negative from the blank and positive from the stack with no layer, so the calculation doesn't show which way it moves a threshold.", "threshold_shift_of_all_cells_V": {"mean": -0.181, "standard_error": 0.07, "cells": 128, "mean_from_the_stack_with_no_layer": 0.084}, "r2SCAN": {"vacuum_step_hafnia_less_silica_eV": -0.914, "slab_gap_eV": 4.376, "highest_filled_state_shares": {"O": 0.94, "Si": 0.0, "Hf": 0.04, "Y": 0.01, "Al": 0.0}, "lowest_empty_state_shares": {"O": 0.41, "Si": 0.0, "Hf": 0.59, "Y": 0.0, "Al": 0.0}, "threshold_shift_V": -0.94, "largest_force_left_eV_per_angstrom": 0.079, "dopants": {"Al": {"effective_coordination_number": 4.19, "oxygen_bond_angstrom": 1.788, "share_of_its_oxygens_on_Si": 0.5, "share_of_its_oxygens_on_Hf": 0.5}, "Y": {"effective_coordination_number": 4.84, "oxygen_bond_angstrom": 2.245, "share_of_its_oxygens_on_Si": 0.33, "share_of_its_oxygens_on_Hf": 0.61}}, "Si_O_Si_bridges": 42, "oxygens_on_one_Si": 12, "O_O_bonds": 0}, "structure_from_the_learned_potentials": {"cell_angstrom": [10.5, 10.5, 29.0], "elements": "O O O O O O O O O O Si O O Si O Si O Si Si Si O O Si O Si Si O O O O O O O O O Si Si Si Si O O O O Si Si Si Si O O O O O O Si O Si Si Si O Si Si O O O Si O O O O O O O Hf O O Hf O O O Hf Hf O Hf O Hf Hf Hf Hf O Hf O O Hf O O O Hf Hf Hf O O O O O O O O O O O O Hf Hf O Hf Hf O O O Hf O O Hf O O O O O Hf O O O O O O Hf O O Hf O O O O Hf O O Y Al O Al Y O Y O Al Y O Al O O O O O O", "tags": "00000010100110011001011100111000000101111111001101010010101110101011111111121122221111221121212211222221111222121122121111112121212212212211222211111111111111111111", "positions_angstrom": [[5.554, 1.892, 6.361], [6.562, 4.452, 5.852], [10.26, 9.547, 7.798], [0.335, 1.472, 8.917], [4.855, 10.169, 7.725], [3.696, 0.195, 5.384], [9.22, 5.814, 15.713], [0.95, 10.071, 5.471], [8.518, 9.198, 12.026], [6.982, 8.707, 7.826], [5.445, 3.518, 6.655], [1.303, 7.509, 12.01], [4.479, 1.06, 11.576], [2.313, 3.588, 6.288], [0.058, 5.784, 8.064], [3.456, 7.362, 9.774], [2.929, 5.287, 13.025], [0.138, 5.9, 6.449], [1.889, 1.726, 8.52], [1.786, 8.992, 11.462], [4.656, 7.613, 8.63], [1.995, 6.866, 9.215], [10.105, 7.083, 15.307], [8.096, 3.745, 9.588], [2.177, 0.62, 5.845], [10.296, 10.442, 9.127], [8.099, 4.521, 12.112], [2.181, 9.736, 15.658], [9.996, 3.084, 11.277], [8.821, 9.131, 5.768], [3.919, 3.954, 6.197], [5.776, 3.847, 8.245], [0.394, 7.495, 6.099], [2.238, 0.575, 7.453], [6.264, 9.827, 5.585], [5.685, 0.006, 11.379], [7.304, 8.705, 6.213], [3.484, 2.229, 11.17], [0.821, 5.744, 9.493], [7.336, 8.807, 14.431], [8.927, 0.166, 9.948], [6.542, 5.632, 10.336], [3.154, 8.74, 10.564], [4.113, 5.119, 11.925], [7.601, 5.665, 6.295], [6.919, 4.729, 9.049], [6.079, 9.842, 14.201], [2.236, 9.857, 12.776], [7.612, 5.646, 7.917], [4.01, 6.268, 10.818], [9.173, 5.46, 5.848], [9.264, 1.056, 12.721], [2.057, 3.175, 7.836], [10.387, 9.056, 6.255], [0.768, 9.709, 10.342], [5.102, 0.3, 6.241], [6.873, 5.614, 11.936], [5.566, 8.991, 8.591], [1.639, 4.554, 10.229], [8.535, 0.256, 11.545], [9.062, 4.274, 10.761], [7.103, 7.134, 5.758], [5.586, 9.542, 12.667], [1.957, 2.213, 5.422], [8.213, 8.166, 13.205], [1.336, 4.87, 5.938], [5.752, 9.57, 10.072], [7.379, 6.989, 12.508], [2.233, 2.522, 12.22], [9.912, 5.644, 10.446], [2.853, 1.73, 9.789], [7.029, 0.881, 11.443], [1.229, 3.06, 17.875], [8.108, 7.222, 19.962], [5.962, 1.73, 17.582], [1.27, 7.214, 22.083], [1.351, 4.348, 19.492], [0.083, 1.262, 17.572], [8.27, 5.849, 23.559], [10.021, 4.549, 23.188], [4.773, 1.965, 22.086], [4.773, 5.846, 23.555], [10.05, 5.29, 19.547], [10.215, 6.735, 18.215], [2.298, 2.983, 14.388], [6.477, 5.77, 19.41], [6.519, 9.798, 23.185], [6.523, 4.553, 23.186], [4.323, 6.916, 15.975], [4.71, 3.189, 18.449], [6.519, 8.325, 21.793], [1.394, 6.978, 20.066], [1.27, 1.963, 22.087], [8.245, 1.514, 19.891], [1.269, 8.654, 23.608], [8.268, 0.596, 23.562], [2.976, 5.611, 16.111], [8.166, 4.658, 16.982], [10.018, 9.8, 23.186], [3.021, 3.075, 21.802], [10.021, 3.075, 21.8], [8.267, 8.655, 23.605], [4.774, 3.406, 23.612], [9.897, 8.402, 16.273], [2.18, 9.447, 18.571], [2.401, 6.982, 17.754], [1.204, 1.524, 19.922], [4.767, 0.596, 23.558], [10.021, 8.325, 21.796], [3.02, 8.326, 21.796], [1.517, 3.886, 16.078], [8.27, 7.213, 22.081], [3.094, 5.821, 19.499], [0.57, 1.896, 14.646], [4.77, 7.214, 22.081], [3.022, 4.549, 23.188], [7.765, 9.865, 18.272], [1.271, 5.845, 23.556], [7.8, 3.416, 15.405], [6.454, 0.567, 19.155], [10.201, 9.136, 19.043], [3.522, 1.46, 14.505], [9.953, 0.573, 19.405], [9.603, 7.588, 13.821], [8.271, 3.406, 23.613], [4.816, 4.508, 19.906], [10.018, 5.797, 21.6], [7.335, 6.57, 17.605], [8.271, 1.963, 22.088], [3.027, 1.928, 18.024], [1.27, 3.403, 23.616], [3.013, 0.548, 21.601], [4.797, 1.76, 19.976], [3.02, 5.798, 21.602], [10.016, 0.547, 21.603], [3.091, 0.469, 19.445], [4.77, 8.654, 23.609], [6.518, 0.548, 21.602], [8.587, 8.046, 18.167], [4.733, 7.018, 19.819], [1.267, 0.595, 23.56], [6.522, 5.798, 21.598], [6.523, 3.076, 21.799], [3.019, 9.801, 23.186], [3.959, 3.96, 15.247], [1.2, 6.625, 14.942], [3.794, 8.727, 17.007], [3.149, 10.235, 14.253], [0.589, 4.521, 13.152], [1.362, 6.201, 13.168], [9.317, 2.934, 13.7], [4.774, 9.946, 18.758], [5.737, 2.5, 15.45], [5.539, 5.184, 12.719], [1.069, 3.717, 11.622], [0.253, 0.031, 15.764], [4.689, 9.557, 15.013], [1.09, 7.988, 18.64], [8.141, 4.646, 19.433], [9.874, 3.947, 17.853], [6.179, 4.335, 17.638], [4.211, 3.669, 11.174], [6.573, 0.837, 14.471], [3.296, 4.57, 17.848]]}, "structure_after_r2SCAN": {"cell_angstrom": [10.5, 10.5, 29.0], "elements": "O O O O O O O O O O Si O O Si O Si O Si Si Si O O Si O Si Si O O O O O O O O O Si Si Si Si O O O O Si Si Si Si O O O O O O Si O Si Si Si O Si Si O O O Si O O O O O O O Hf O O Hf O O O Hf Hf O Hf O Hf Hf Hf Hf O Hf O O Hf O O O Hf Hf Hf O O O O O O O O O O O O Hf Hf O Hf Hf O O O Hf O O Hf O O O O O Hf O O O O O O Hf O O Hf O O O O Hf O O Y Al O Al Y O Y O Al Y O Al O O O O O O", "tags": "00000010100110011001011100111000000101111111001101010010101110101011111111121122221111221121212211222221111222121122121111112121212212212211222211111111111111111111", "positions_angstrom": [[5.554, 1.892, 6.361], [6.562, 4.452, 5.852], [10.26, 9.547, 7.798], [0.335, 1.472, 8.917], [4.855, 10.169, 7.725], [3.696, 0.195, 5.384], [9.083, 5.81, 15.373], [0.95, 10.071, 5.471], [8.375, 9.234, 11.916], [6.982, 8.707, 7.826], [5.445, 3.518, 6.655], [1.286, 7.45, 11.836], [4.471, 1.055, 11.553], [2.313, 3.588, 6.288], [0.058, 5.784, 8.064], [3.465, 7.341, 9.754], [2.933, 5.332, 13.07], [0.138, 5.9, 6.449], [1.889, 1.726, 8.52], [1.771, 8.957, 11.376], [4.656, 7.613, 8.63], [2.035, 6.806, 9.17], [10.01, 7.07, 15.063], [8.087, 3.736, 9.563], [2.177, 0.62, 5.845], [10.296, 10.442, 9.127], [8.101, 4.519, 12.084], [2.112, 9.68, 15.49], [9.943, 3.011, 11.203], [8.821, 9.131, 5.768], [3.919, 3.954, 6.197], [5.776, 3.847, 8.245], [0.394, 7.495, 6.099], [2.238, 0.575, 7.453], [6.264, 9.827, 5.585], [5.683, 0.013, 11.351], [7.304, 8.705, 6.213], [3.498, 2.223, 11.126], [0.838, 5.72, 9.472], [7.291, 8.735, 14.371], [8.926, 0.213, 9.927], [6.498, 5.597, 10.332], [3.141, 8.739, 10.486], [4.105, 5.128, 11.952], [7.601, 5.665, 6.295], [6.919, 4.729, 9.049], [6.03, 9.773, 14.158], [2.204, 9.794, 12.693], [7.612, 5.646, 7.917], [4.003, 6.283, 10.853], [9.173, 5.46, 5.848], [9.194, 1.038, 12.734], [2.057, 3.175, 7.836], [10.387, 9.056, 6.255], [0.75, 9.694, 10.299], [5.102, 0.3, 6.241], [6.853, 5.58, 11.921], [5.566, 8.991, 8.591], [1.645, 4.5, 10.165], [8.485, 0.303, 11.505], [9.054, 4.252, 10.733], [7.103, 7.134, 5.758], [5.56, 9.518, 12.609], [1.957, 2.213, 5.422], [8.132, 8.182, 13.082], [1.336, 4.87, 5.938], [5.77, 9.568, 10.06], [7.306, 6.994, 12.412], [2.204, 2.47, 12.116], [9.932, 5.604, 10.434], [2.908, 1.722, 9.736], [6.988, 0.947, 11.385], [0.938, 3.049, 17.555], [7.637, 7.393, 19.571], [5.694, 1.78, 17.262], [0.897, 7.305, 21.671], [1.077, 4.338, 19.181], [-0.23, 1.262, 17.181], [7.896, 5.94, 23.147], [9.647, 4.64, 22.776], [4.399, 2.056, 21.674], [4.399, 5.937, 23.144], [9.802, 5.282, 19.21], [9.805, 6.729, 17.898], [2.264, 2.864, 14.245], [6.121, 5.859, 18.979], [6.145, 9.889, 22.773], [6.149, 4.644, 22.774], [4.193, 6.821, 15.849], [4.395, 3.256, 18.009], [6.145, 8.416, 21.382], [1.012, 6.996, 19.656], [0.896, 2.054, 21.676], [7.902, 1.66, 19.524], [0.895, 8.745, 23.196], [7.895, 0.687, 23.151], [2.773, 5.605, 15.769], [7.932, 4.766, 16.7], [9.645, 9.891, 22.774], [2.648, 3.166, 21.39], [9.647, 3.166, 21.388], [7.894, 8.746, 23.194], [4.4, 3.496, 23.201], [9.863, 8.372, 16.049], [1.899, 9.422, 18.264], [2.035, 6.963, 17.367], [0.841, 1.579, 19.493], [4.393, 0.687, 23.146], [9.647, 8.416, 21.384], [2.647, 8.418, 21.384], [1.27, 3.87, 15.742], [7.896, 7.304, 21.669], [2.737, 5.852, 19.11], [0.583, 1.788, 14.427], [4.396, 7.305, 21.67], [2.648, 4.64, 22.776], [7.552, 10.018, 17.999], [0.897, 5.936, 23.145], [7.696, 3.437, 15.171], [6.14, 0.663, 18.857], [9.902, 9.173, 18.68], [3.544, 1.376, 14.323], [9.55, 0.611, 18.981], [9.573, 7.653, 13.591], [7.898, 3.497, 23.201], [4.493, 4.588, 19.479], [9.644, 5.888, 21.189], [7.028, 6.674, 17.183], [7.897, 2.054, 21.676], [2.724, 1.917, 17.595], [0.896, 3.494, 23.204], [2.639, 0.638, 21.19], [4.435, 1.867, 19.574], [2.647, 5.889, 21.19], [9.642, 0.638, 21.191], [2.755, 0.513, 19.054], [4.396, 8.745, 23.197], [6.144, 0.639, 21.19], [8.253, 8.127, 17.844], [4.36, 7.114, 19.33], [0.894, 0.686, 23.148], [6.148, 5.889, 21.186], [6.149, 3.167, 21.387], [2.645, 9.892, 22.774], [3.841, 3.844, 15.18], [1.085, 6.614, 14.707], [3.625, 8.623, 16.89], [3.14, 10.162, 14.15], [0.581, 4.487, 12.976], [1.306, 6.15, 12.982], [9.32, 2.967, 13.679], [4.495, 10.001, 18.5], [5.677, 2.498, 15.174], [5.539, 5.142, 12.738], [1.024, 3.616, 11.497], [0.165, -0.056, 15.467], [4.642, 9.456, 14.942], [0.734, 8.008, 18.208], [7.843, 4.8, 19.01], [9.608, 3.945, 17.539], [5.924, 4.393, 17.274], [4.193, 3.677, 11.201], [6.554, 0.749, 14.409], [2.916, 4.572, 17.519]]}, "run_times": ["melt and quench of 2 cells with the learned potential PET-MAD, 64 runs (164 atoms): 1,967 to 5,320 s each on 4 vCPUs (AMD EPYC, Intel Xeon).", "r²SCAN relaxation, 128 runs (164 atoms): 101 to 835 s each on 16 vCPUs (AMD EPYC, Intel Xeon).", "HSE06 single point, 4 runs (164 atoms): 487 to 615 s each on 16 vCPUs (AMD EPYC)."]}